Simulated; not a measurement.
{"formula": "Ca8Mn5Ti3O23", "space_group": "Pmm2", "property": "band gap", "method": {"name": "HSE06, without phonons or spin–orbit coupling", "program": "dft", "known_error": "In our tests HSE06 and r²SCAN disagreed on which magnets are half-metals, as on Co₂MnSi and Co₂FeSi, and we have no test of one spin's gap against measurement."}, "notes": ["HSE06 exaggerates a metal's splitting of the spins, and can make a half-metal of one that really has no such gap, or no moments.", "The calculation keeps the crystal's symmetry, so it could miss a gap that needs orbitals or charges to order, or atoms to pair.", "The remaining notes are on the crystal's structure and ground state.", "r²SCAN+U can choose the wrong magnetic order, or give one to a crystal that really has none."], "caution": "The crystal's structure or ground state is in some doubt; see the notes after the results.", "values": {"band_gap_eV": 0.0, "gap_of_one_spin_eV": 3.37, "sizes_of_the_largest_moments_within_atomic_spheres_μB": {"Mn": 3.29}}, "structure": {"cell": {"a": 7.589, "b": 7.585, "c": 7.655}, "sites": [["Ca", "4i", 0.2305, 0.2432, 0], ["Ca", "4i", 0.2311, 0.2305, 0.4985], ["Mn", "1a", 0, 0, 0.2444], ["Mn", "1a", 0, 0, 0.7469], ["Mn", "1b", 0, 0.5, 0.2547], ["Mn", "1b", 0, 0.5, 0.7616], ["Mn", "1c", 0.5, 0, 0.7299], ["Ti", "1c", 0.5, 0, 0.2223], ["Ti", "1d", 0.5, 0.5, 0.2569], ["Ti", "1d", 0.5, 0.5, 0.7367], ["O", "1a", 0, 0, 0.4944], ["O", "1a", 0, 0, 0.9956], ["O", "1b", 0, 0.5, 0.0139], ["O", "1b", 0, 0.5, 0.5105], ["O", "1c", 0.5, 0, 0.4744], ["O", "1c", 0.5, 0, 0.9722], ["O", "1d", 0.5, 0.5, 0.4915], ["O", "2e", 0.2476, 0, 0.241], ["O", "2e", 0.2498, 0, 0.7293], ["O", "2f", 0.2489, 0.5, 0.2533], ["O", "2f", 0.2866, 0.5, 0.8426], ["O", "2g", 0, 0.249, 0.2551], ["O", "2g", 0, 0.2504, 0.7496], ["O", "2h", 0.5, 0.2468, 0.716], ["O", "2h", 0.5, 0.2614, 0.1837]], "relaxed_in": "r²SCAN+U (U = 1.7 eV on Mn and 1.4 eV on Ti)", "starting_structure": "a calculated one from the Alexandria database"}, "ground_state": {"method": "r²SCAN+U", "program": "dft", "energy_above_hull_meV_per_atom": 83, "band_gap_eV": 0.0, "magnetic_order": "ferromagnetic", "kind_of_order_is_decided_in_this_method": false}, "notes_on_the_results": {"notes": ["It is a half-metal in HSE06: the minority spin has a gap of 3.37 eV, with the Fermi level about 1.9 eV above the gap's lower edge.", "In r²SCAN+U it is a half-metal too.", "The remaining notes are on the crystal's structure and ground state.", "The crystal comes out as a metal with its U, which suits insulators: a U favours moments, and an order of charges or orbitals that would open a gap can be missed."]}, "run_times": {"this_property": ["HSE06 single point with band energies, 2 runs (39 atoms, 36 k-points, bands at 3 k-points, spin-polarised): 3.0 to 3.6 min each on 32 vCPUs (Intel Xeon).", "PBEsol+U single point, 6 runs (39 atoms, 8 k-points, spin-polarised): 39 to 57 s each on 4 vCPUs (Intel Xeon), summing to 5.1 min.", "PBEsol+U search for the lowest filling of the orbitals (39 atoms, 8 k-points, spin-polarised, light settings): 1.9 min on 4 vCPUs (Intel Xeon).", "Together these used 4.0 vCPU-hours."]}}